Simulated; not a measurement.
{"formula": "NaInThBr6", "space_group": "P-31c", "property": "band gap", "method": {"name": "HSE06, without phonons or spin–orbit coupling, but for the values that name the coupling", "program": "dft", "known_error": "In our tests on 31 oxides and halides of Zn, Cd, Ga, In, Ge, Sn or Sb, HSE06's gap was nearly always narrower than the measured one, by 0.55 eV on average."}, "notes": ["The change that spin–orbit coupling makes to the gap is from HSE06 made self-consistent with it."], "structure": {"cell": {"a": 7.46, "c": 13.536}, "sites": [["Na", "2c", "1/3", "2/3", 0.25], ["In", "2b", 0, 0, 0], ["Th", "2d", "2/3", "1/3", 0.25], ["Br", "12i", 0.0088, 0.3697, 0.6286]], "relaxed_in": "r²SCAN+rVV10", "starting_structure": "a calculated one from the Alexandria database"}, "values": {"band_gap_eV": 3.57, "gap_type": "indirect", "valence_top_at": "Γ", "conduction_bottom_at": "M", "least_direct_gap_eV": 3.81, "least_direct_gap_at": "Γ", "band_gap_with_spin_orbit_eV": 3.53, "least_direct_gap_with_spin_orbit_eV": 3.76}, "ground_state": {"method": "r²SCAN+rVV10", "program": "dft", "energy_above_hull_meV_per_atom": 39, "band_gap_eV": 2.98, "band_gap_with_spin_orbit_eV": 2.86, "magnetic_order": "none"}, "run_times": {"this_property": ["HSE06 single point with band energies (18 atoms, 18 k-points, bands at 3 k-points): 47 s on 32 vCPUs (Intel Xeon).", "HSE06 single point (18 atoms, 12 k-points): 7 s on 16 vCPUs (AMD EPYC).", "HSE06+SOC single point (18 atoms, 12 k-points): 77 s on 16 vCPUs (Intel Xeon).", "Together these used 47 vCPU-minutes."]}}